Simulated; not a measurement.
{"conductor": "Rh (fcc)", "boundary": "Σ11 (113)[1-10] symmetric tilt boundary", "disorientation_deg": 50.5, "guest": "Cu", "series": ["The resistance that guests add to the Σ11 (113)[1-10] symmetric tilt boundary of Rh (fcc)", "The resistance that Cu adds to conductors' grain boundaries"], "method": "Landauer transmission at zero bias between two semi-infinite perfect crystals, from plane-wave PAW DFT in our DFT code, in r²SCAN, PBEsol and LAK (the meta-GGA of Lebeda, Aschebrock and Kümmel), all on one structure. The junction's potential comes from a slab of 45 atoms, with about 15 Å or more of each crystal, k-points that span 38 Å or more, a Gaussian smearing of 0.1 eV and no search for lower electronic states. Each crystal's potential comes from a bulk run of its own. The plane waves fade out smoothly around 450 eV in r²SCAN, 360 eV in PBEsol and 570 eV in LAK. The conductance per area, G, is averaged over the electrons' energies at 300 K, with the atoms at rest, and is summed over 1,320 inequivalent k-points in r²SCAN, which the program refined. With G₁ and G₂ the perfect crystals' ballistic conductances, the specific resistance is 1/G − (1/G₁ + 1/G₂)/2, a formula that takes the arriving electrons' directions to be randomised. 1 fΩ m² is 10⁻¹⁵ Ω m². Those sizes and methods are of the cell with 8.35 guests per nm². The clean boundary has the same cutoffs, in its own repeat.", "structure_found_by": "The clean boundary is flat, ordered and at 0 K. 3,020 trials on interatomic potentials, ranked by the learned potential PET-MAD, proposed its forms. r²SCAN relaxed the best in a periodic bicrystal, whose boundaries are about 14 Å apart, and this is the lowest that ended soundly, or the simplest that ties with it. It was then set between two perfect crystals at r²SCAN's lattice, which were held at the offset of that bicrystal's grains, and r²SCAN relaxed the 22 Å between them again, in a slab with about 7 Å or more of each. At 1.19 guests per nm², a learned potential proposed the guest's sites, r²SCAN relaxed 4 of them, and the lowest sound one was taken. Each denser cell starts from that site in a smaller repeat, with no new search, so it needn't be the lowest form at its coverage, and whether it would form wasn't calculated. Every cell was relaxed as a bicrystal with guests at one of its two boundaries, whose grains could part and slide, and then between perfect crystals as the clean one was. The guests are an ordered array, and not a random one. The dilute guest had no moment over 0.1 μB, so no cell has spin.", "tests": "On 15 ordered grain boundaries in 11 conductors, 25 Å of each crystal in the slab changed the resistance by at most 0.5%. Relaxing a region about 10 Å thicker around each of those boundaries changed its resistance by at most 2%. As a second code, SIESTA with TBtrans repeated 200 of our smaller ordered boundaries in PBEsol, on the same structures and by the same formula. Of those, 95 had a guest, and 183 were drawn at random. It gave no result on 2 more. Our DFT code's whole resistance differed from SIESTA's by a median 1.3%, and by at most 20%. In seven null tests, in which the guest was the host's own atom in a shaken supercell, the resistance came within 1.5% of the clean boundary's, and our margin for a real change is twice that. Without the refined run, what the guests add in the main method moved by a median 0.2% of the clean boundary's resistance, and by at most 3%, in 51 cells of 19 cases. A null test at copper's coherent twin was then 3.6% off, so without that run the margin is 7% at a boundary that reflects under a tenth.", "lab_check": "We found no usable measurement of what a known amount of an impurity adds to a boundary's resistance. On elemental metals' clean boundaries this method missed its lab check, as in earlier studies, since real polycrystals resisted up to several times as much.", "the_dilute_site": {"about": "In r²SCAN, PBEsol and RPBE, on r²SCAN's structures, scaled to each method's lattice, at a fixed length and at 0 K. A negative energy favours the boundary over the guest's lowest site in the bulk. In 20 tests, twice the area moved such an energy by about 0.04 eV on average (3 to 6% of the mean size), and by 0.2 eV at most. The lab check above isn't of these energies.", "sort": "in place of Rh", "distance_from_the_boundary's_plane_A": 1.27, "segregation_energy_eV": {"r²SCAN": -0.13, "PBEsol": -0.15, "RPBE": -0.12}}, "by_coverage": [{"guests_per_nm2": 1.19, "guests'_spacing_along_their_rows_and_between_those_A": [8.9, 9.4], "doubts": ["Some of these results are doubtful; see the notes after them."], "results": {"r²SCAN": {"specific_resistance_fOhm_m2": 0.231, "conductance_per_fOhm_m2": 1.528, "perfect_crystal's_ballistic_conductance_per_fOhm_m2": 2.36, "percent_of_channels_reflected": 35.3, "program's_estimate_of_the_k_sum's_error_in_the_conductance_percent": 0.9}, "PBEsol": {"specific_resistance_fOhm_m2": 0.238, "conductance_per_fOhm_m2": 1.506, "perfect_crystal's_ballistic_conductance_per_fOhm_m2": 2.35, "percent_of_channels_reflected": 35.9, "program's_estimate_of_the_k_sum's_error_in_the_conductance_percent": 0.8}, "LAK": {"specific_resistance_fOhm_m2": 0.222, "conductance_per_fOhm_m2": 1.556, "perfect_crystal's_ballistic_conductance_per_fOhm_m2": 2.38, "percent_of_channels_reflected": 34.6, "program's_estimate_of_the_k_sum's_error_in_the_conductance_percent": 0.8}}, "clean_boundary's_specific_resistance_fOhm_m2": {"r²SCAN": 0.194, "PBEsol": 0.201, "LAK": 0.186}, "added_resistance_fOhm_m2": {"r²SCAN": 0.037, "PBEsol": 0.037, "LAK": 0.036}, "added_as_percent_of_the_clean": {"r²SCAN": 19, "PBEsol": 18, "LAK": 19}, "agreement": "All 3 methods with a value have it raise the resistance, by 18% to 19%.", "in_r²SCAN": {"guest's_neighbours_within_1.25_times_its_shortest_bonds_A": {"Rh": [2.51, 2.63, 2.63, 2.65, 2.65, 2.65, 2.68, 2.68, 2.73, 2.73, 2.75]}, "widening_over_the_clean_boundary_A": -0.01, "grains'_slide_from_the_start_A": 0.0, "largest_change_in_a_distance_under_3.5_A_from_the_start_A": 0.0, "guest's_Bader_charge_e": 0.23}, "notes_on_the_results": {"doubts": ["In r²SCAN and PBEsol and LAK this cell or the clean one lacks the second, refined self-consistent run, so their difference is less sure."]}}, {"guests_per_nm2": 2.78, "guests'_spacing_along_their_rows_and_between_those_A": [6.0, 6.0], "doubts": ["Some of these results are doubtful; see the notes after them."], "results": {"r²SCAN": {"specific_resistance_fOhm_m2": 0.282, "conductance_per_fOhm_m2": 1.418, "perfect_crystal's_ballistic_conductance_per_fOhm_m2": 2.36, "percent_of_channels_reflected": 40.0, "program's_estimate_of_the_k_sum's_error_in_the_conductance_percent": 0.8}, "PBEsol": {"specific_resistance_fOhm_m2": 0.29, "conductance_per_fOhm_m2": 1.395, "perfect_crystal's_ballistic_conductance_per_fOhm_m2": 2.34, "percent_of_channels_reflected": 40.5, "program's_estimate_of_the_k_sum's_error_in_the_conductance_percent": 0.8}, "LAK": {"specific_resistance_fOhm_m2": 0.271, "conductance_per_fOhm_m2": 1.45, "perfect_crystal's_ballistic_conductance_per_fOhm_m2": 2.39, "percent_of_channels_reflected": 39.3, "program's_estimate_of_the_k_sum's_error_in_the_conductance_percent": 0.8}}, "clean_boundary's_specific_resistance_fOhm_m2": {"r²SCAN": 0.194, "PBEsol": 0.201, "LAK": 0.186}, "added_resistance_fOhm_m2": {"r²SCAN": 0.088, "PBEsol": 0.089, "LAK": 0.085}, "added_as_percent_of_the_clean": {"r²SCAN": 45, "PBEsol": 44, "LAK": 46}, "agreement": "All 3 methods with a value have it raise the resistance, by 44% to 46%.", "in_r²SCAN": {"guest's_neighbours_within_1.25_times_its_shortest_bonds_A": {"Rh": [2.5, 2.63, 2.63, 2.65, 2.65, 2.66, 2.69, 2.69, 2.74, 2.74, 2.74]}, "widening_over_the_clean_boundary_A": -0.03, "grains'_slide_from_the_start_A": 0.0, "largest_change_in_a_distance_under_3.5_A_from_the_start_A": 0.04, "guest's_Bader_charge_e": 0.23}, "notes_on_the_results": {"doubts": ["In r²SCAN and PBEsol and LAK this cell or the clean one lacks the second, refined self-consistent run, so their difference is less sure."]}}, {"guests_per_nm2": 8.35, "guests'_spacing_along_their_rows_and_between_those_A": [2.7, 4.5], "doubts": ["Some of these results are doubtful; see the notes after them."], "results": {"r²SCAN": {"specific_resistance_fOhm_m2": 0.39, "conductance_per_fOhm_m2": 1.229, "perfect_crystal's_ballistic_conductance_per_fOhm_m2": 2.36, "percent_of_channels_reflected": 47.9, "program's_estimate_of_the_k_sum's_error_in_the_conductance_percent": 0.7}, "PBEsol": {"specific_resistance_fOhm_m2": 0.393, "conductance_per_fOhm_m2": 1.22, "perfect_crystal's_ballistic_conductance_per_fOhm_m2": 2.35, "percent_of_channels_reflected": 48.0, "program's_estimate_of_the_k_sum's_error_in_the_conductance_percent": 0.7}, "LAK": {"specific_resistance_fOhm_m2": 0.382, "conductance_per_fOhm_m2": 1.247, "perfect_crystal's_ballistic_conductance_per_fOhm_m2": 2.38, "percent_of_channels_reflected": 47.7, "program's_estimate_of_the_k_sum's_error_in_the_conductance_percent": 0.7}}, "clean_boundary's_specific_resistance_fOhm_m2": {"r²SCAN": 0.194, "PBEsol": 0.201, "LAK": 0.186}, "added_resistance_fOhm_m2": {"r²SCAN": 0.195, "PBEsol": 0.192, "LAK": 0.196}, "added_as_percent_of_the_clean": {"r²SCAN": 101, "PBEsol": 95, "LAK": 105}, "agreement": "All 3 methods with a value have it raise the resistance, by 95% to 105%.", "in_r²SCAN": {"guest's_neighbours_within_1.25_times_its_shortest_bonds_A": {"Rh": [2.48, 2.6, 2.6, 2.63, 2.63, 2.64, 2.72, 2.72, 2.75], "Cu": [2.69, 2.69]}, "widening_over_the_clean_boundary_A": -0.11, "grains'_slide_from_the_start_A": 0.04, "largest_change_in_a_distance_under_3.5_A_from_the_start_A": 0.06, "guest's_Bader_charge_e": 0.21}, "notes_on_the_results": {"doubts": ["In r²SCAN and PBEsol and LAK this cell or the clean one lacks the second, refined self-consistent run, so their difference is less sure."]}}], "the_boundary": {"about": "In r²SCAN, for the clean boundary in the periodic bicrystal. A bond joins atoms within 3.24 Å. An atom is disturbed if its neighbours lie, as a root mean square, over a tenth of the shortest bond from their places in either grain.", "lattice_constants_A": [3.801, 3.801, 3.801], "energy_J_m2": 0.515, "excess_volume_A3_per_A2": 0.12, "repeat's_area_A2": 12.0, "the_boundary's_plane_is": "a mirror", "disturbed_atoms_per_nm2": 25.0, "net_bonds_missing_per_nm2": 8.3, "shortest_distances_A": {"bicrystal": {"Rh–Rh": 2.53}, "bulk": {"Rh–Rh": 2.69}}}, "structure_at_8.35_guests_per_nm2": {"guest's_place_among_the_atoms_between_counted_from_0": 8, "repeat_in_the_plane_A": [[2.6874, 0.0, 0.0], [1.3437, 4.4566, 0.0]], "lower_crystal": {"fills_the_heights_below_A": 2.927, "vectors_A": [[-2.6874, 0.0, 0.0], [1.3437, -4.4566, 0.0], [1.3437, -2.0257, 1.1459]], "atoms_A": [["Rh", 1.342, 0.0, 6.938]]}, "atoms_between_A": [["Rh", 1.342, 1.62, 3.506], ["Rh", 1.342, 4.054, 4.645], ["Rh", 2.686, 2.029, 5.801], ["Rh", 1.342, 0.002, 6.938], ["Rh", 1.342, 2.429, 8.074], ["Rh", 2.686, 0.407, 9.248], ["Rh", 2.686, 2.845, 10.352], ["Rh", 1.342, 0.828, 11.53], ["Cu", 1.342, 3.262, 12.544], ["Rh", 2.686, 1.255, 13.789], ["Rh", 1.342, 3.289, 15.029], ["Rh", 1.342, 0.846, 16.08], ["Rh", 2.686, 2.869, 17.279], ["Rh", 2.686, 0.445, 18.406], ["Rh", 1.342, 2.471, 19.548], ["Rh", 1.342, 0.041, 20.698], ["Rh", 2.686, 2.064, 21.845], ["Rh", 1.342, 4.089, 22.988], ["Rh", 1.342, 1.657, 24.134]], "upper_crystal": {"fills_the_heights_above_A": 24.711, "vectors_A": [[2.6874, 0.0, 0.0], [-1.3437, 4.4566, 0.0], [-1.3437, 2.0257, 1.1459]], "atoms_A": [["Rh", 1.342, 0.037, 20.701]]}}, "run_times": ["r²SCAN relaxation between two leads, in our DFT code, 2 runs (31 atoms): 23 to 55 s each on 16 vCPUs (AMD EPYC).", "r²SCAN relaxation of a bicrystal and its third vector, in our DFT code (168 atoms): 145 s on 32 vCPUs (AMD EPYC).", "r²SCAN relaxation of a bicrystal and its third vector, in our DFT code (168 atoms): 12 s on one H200.", "r²SCAN relaxation between two leads, in our DFT code, 2 runs (93 to 217 atoms): 112 to 250 s each on 32 vCPUs (AMD EPYC).", "r²SCAN transmission in our DFT code, 2 runs (135 to 315 atoms): 123 to 335 s each on one H100.", "PBEsol transmission in our DFT code, 2 runs (135 to 315 atoms): 108 to 287 s each on one H100.", "LAK transmission in our DFT code, 2 runs (135 to 315 atoms): 107 to 423 s each on one H100.", "r²SCAN transmission in our DFT code, 2 runs (45 atoms): 220 to 572 s each on 16 vCPUs (AMD EPYC).", "PBEsol transmission in our DFT code, 2 runs (45 atoms): 191 to 600 s each on 16 vCPUs (AMD EPYC).", "LAK transmission in our DFT code, 2 runs (45 atoms): 573 to 866 s each on 16 vCPUs (AMD EPYC, Intel Xeon).", "r²SCAN relaxation of a bicrystal and its third vector, in our DFT code, 4 runs (24 to 72 atoms): 20 to 279 s each on 16 vCPUs (AMD EPYC, Intel Xeon)."]}